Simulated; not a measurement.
{"formula": "Li3Mg2MoO6", "space_group": "C2/m", "property": "magnetic ground state among collinear orders", "method": {"name": "r²SCAN+U (U = 2.7 eV on Mo)", "program": "dft", "known_error": "On oxides and halides with a U in our tests, it told rightly whether a magnet has a net moment or is an antiferromagnet in 158 of 184, missed measured ordered moments by 0.3 μB on average, and gave an order to 10 of 11 that really have none. Its competing phases and elements may have used any of our builds. Put on one zero, their energies agreed within 0.13 meV per atom in nine of ten, but about one magnetic run in fifty ended in another state."}, "notes": ["The moments are spins alone, and a site's is that within a sphere whose radius is about 0.4 of its atom's shortest bond. That holds only a third to three quarters of a 4d or 5d ion's spin.", "A label such as O2 counts that element's sites, in the structure's order.", "The gap in r²SCAN+U may be too narrow, but a U on Mo or W can also open a gap in a crystal that is really a metal.", "A U can give moments to a compound with one d electron that really has none, as it does the metal SrVO₃, and VO₂, whose ions really pair."], "caution": "Some of these results are doubtful; see the notes after them.", "structure": {"cell": {"a": 5.121, "b": 9.021, "c": 5.085, "beta": 108.82}, "sites": [["Li", "2a", 0, 0, 0], ["Li", "4g", 0, 0.3205, 0], ["Mg", "4h", 0, 0.1703, 0.5], ["Mo", "2d", 0, 0.5, 0.5], ["O", "4i", 0.2595, 0, 0.72], ["O", "8j", 0.2374, 0.3384, 0.7341]], "relaxed_in": "r²SCAN+U (U = 2.7 eV on Mo)", "starting_structure": "a calculated one from the Alexandria database"}, "values": {"magnetic_order": "antiferromagnetic", "kind_of_order_is_decided_in_this_method": true, "net_moment_μB_per_formula_unit": 0.0, "site_moments_μB": {"Mo": [0.53, -0.53], "O2": [0.03, -0.03]}, "list_of_orders": [{"order": "the ground state's order (spins opposed in all of the Mo–Mo pairs at 5.09 Å, none at 5.12 Å and none at 5.19 Å)", "energy_meV_per_magnetic_atom": -1.8}, {"order": "spins opposed in none of the Mo–Mo pairs at 5.09 Å, all at 5.12 Å and half at 5.19 Å", "energy_meV_per_magnetic_atom": -0.2}, {"order": "parallel spins", "energy_meV_per_magnetic_atom": 0}, {"order": "spins opposed in all of the Mo–Mo pairs at 5.09 Å, all at 5.12 Å and half at 5.19 Å", "energy_meV_per_magnetic_atom": 1.5}]}, "ground_state": {"method": "r²SCAN+U", "program": "dft", "energy_above_hull_meV_per_atom": 30}, "notes_on_the_results": {"notes": ["By their coarse meshes of k-points, the list's energies can be several meV off.", "Spins are opposed in all of the Mo–Mo pairs at 5.09 Å and in none at 5.12 Å. The spins form alternating (001) layers, 4.8 Å apart.", "This is the lowest state found from seven collinear starts. The list's distances and energies, per Mo, are from rougher runs with fewer k-points, on the structure relaxed from parallel spins. With the full k-points, and relaxed only where that promised a gain, this state lies 1.8 meV per Mo below parallel spins. Relaxing this order promised next to no gain, so its structure is the one to which the parallel start relaxed. The list leaves out further states, from +1.6 up.", "The electrons with a U may settle in several states, and this is the lowest that a search found in this cell."]}}